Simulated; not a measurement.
{"formula": "BaS3O9", "space_group": "P2_1", "property": "electric field gradients and quadrupole couplings", "method": {"name": "r²SCAN", "program": "dft", "known_error": "In our tests on 74 crystals, 83 quadrupole couplings of various elements lay typically 10% from the measured ones, and within 25% four times in five, though small ones can be far off."}, "notes": ["The gradients are for atoms at rest. Vzz is the tensor's principal value of largest size. A coupling is the size of eQVzz/h, for the isotope's tabulated quadrupole moment Q (Stone, IAEA, INDC(NDS)-0833, 2021). A site's number counts its element's sites in the structure's order.", "The remaining notes are on the crystal's structure and ground state.", "The gap in r²SCAN is typically 20 to 30% too narrow, by our tests."], "caution": "Some of these results are doubtful; see the notes after them.", "structure": {"cell": {"a": 8.088, "b": 7.867, "c": 7.592, "beta": 121.82}, "sites": [["Ba", "2a", 0.2745, 0, 0.3227], ["S", "2a", 0.1066, 0.136, 0.7299], ["S", "2a", 0.2145, 0.5145, 0.2502], ["S", "2a", 0.3748, 0.5221, 0.8743], ["O", "2a", 0.0718, 0.4971, 0.3401], ["O", "2a", 0.0903, 0.5546, 0.0325], ["O", "2a", 0.0181, 0.3013, 0.7036], ["O", "2a", 0.3081, 0.6905, 0.795], ["O", "2a", 0.166, 0.0966, 0.5864], ["O", "2a", 0.2503, 0.0945, 0.944], ["O", "2a", 0.3083, 0.3498, 0.2993], ["O", "2a", 0.3533, 0.6497, 0.3688], ["O", "2a", 0.4278, 0.4149, 0.7565]], "relaxed_in": "r²SCAN", "starting_structure": "a calculated one from the Alexandria database"}, "values": {"sites": {"Ba": {"Vzz_1e21_V_per_m2": -4.82, "asymmetry": 0.98, "isotope": "137Ba", "quadrupole_coupling_size_MHz": 27.5, "highest_NQR_line_MHz": 15.8}, "S1": {"Vzz_1e21_V_per_m2": 8.02, "asymmetry": 0.1, "isotope": "33S", "quadrupole_coupling_size_MHz": 13.5, "highest_NQR_line_MHz": 6.74}, "S2": {"Vzz_1e21_V_per_m2": 6.98, "asymmetry": 0.16, "isotope": "33S", "quadrupole_coupling_size_MHz": 11.7, "highest_NQR_line_MHz": 5.88}, "S3": {"Vzz_1e21_V_per_m2": -17.3, "asymmetry": 0.7, "isotope": "33S", "quadrupole_coupling_size_MHz": 29.1, "highest_NQR_line_MHz": 15.7}, "O1": {"Vzz_1e21_V_per_m2": 16.7, "asymmetry": 0.83, "Vzz_axis": "at 29° to its shortest bond (to S)", "isotope": "17O", "quadrupole_coupling_size_MHz": 10.3, "highest_NQR_line_MHz": 2.81}, "O2": {"Vzz_1e21_V_per_m2": 12.8, "asymmetry": 0.12, "Vzz_axis": "towards a neighbouring S", "isotope": "17O", "quadrupole_coupling_size_MHz": 7.94, "highest_NQR_line_MHz": 2.37}, "O3": {"Vzz_1e21_V_per_m2": 12.9, "asymmetry": 0.31, "Vzz_axis": "towards a neighbouring S", "isotope": "17O", "quadrupole_coupling_size_MHz": 7.97, "highest_NQR_line_MHz": 2.35}, "O4": {"Vzz_1e21_V_per_m2": -11.5, "asymmetry": 0.17, "Vzz_axis": "at 83° to its shortest bond (to S)", "isotope": "17O", "quadrupole_coupling_size_MHz": 7.14, "highest_NQR_line_MHz": 2.13}, "O5": {"Vzz_1e21_V_per_m2": 13.1, "asymmetry": 0.23, "Vzz_axis": "towards a neighbouring S", "isotope": "17O", "quadrupole_coupling_size_MHz": 8.1, "highest_NQR_line_MHz": 2.41}, "O6": {"Vzz_1e21_V_per_m2": 13.0, "asymmetry": 0.27, "Vzz_axis": "towards a neighbouring S", "isotope": "17O", "quadrupole_coupling_size_MHz": 8.06, "highest_NQR_line_MHz": 2.38}, "O7": {"Vzz_1e21_V_per_m2": 12.9, "asymmetry": 0.17, "Vzz_axis": "towards a neighbouring S", "isotope": "17O", "quadrupole_coupling_size_MHz": 7.96, "highest_NQR_line_MHz": 2.37}, "O8": {"Vzz_1e21_V_per_m2": 13.0, "asymmetry": 0.13, "Vzz_axis": "towards a neighbouring S", "isotope": "17O", "quadrupole_coupling_size_MHz": 8.07, "highest_NQR_line_MHz": 2.41}, "O9": {"Vzz_1e21_V_per_m2": -10.2, "asymmetry": 0.19, "Vzz_axis": "at 84° to its shortest bond (to S)", "isotope": "17O", "quadrupole_coupling_size_MHz": 6.31, "highest_NQR_line_MHz": 1.88}}}, "ground_state": {"method": "r²SCAN", "program": "dft", "energy_above_hull_meV_per_atom": 3, "magnetic_order": "none"}, "notes_on_the_results": {"notes": ["By Löwdin's projections, O1's p orbital along the axis of Vzz holds 1.36 electrons, and the two across it 1.77 each on average; O5's p orbital along the axis of Vzz holds 1.45 electrons, and the two across it 1.76 each on average; O8's p orbital along the axis of Vzz holds 1.44 electrons, and the two across it 1.77 each on average. These counts move charge from anions to cations, so they compare only between sites with like neighbours, and to about 0.03 electron. In our tests such counts followed large changes of a gradient, but not always those of about 10%.", "Where the asymmetry is near 1, Vzz's sign and axis say little.", "The remaining notes are on the crystal's structure and ground state.", "The crystal's relaxation moved far from the starting structure."]}, "run_times": {"this_property": ["r²SCAN single point with electric field gradients (26 atoms, 90 k-points): 17 s on 16 vCPUs (AMD EPYC).", "r²SCAN single point (26 atoms, 90 k-points): 26 s on 16 vCPUs (AMD EPYC).", "Together these used 11 vCPU-minutes."]}}